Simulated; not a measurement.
{"formula": "Li2ZnSiO4", "space_group": "Pmn2_1", "property": "band gap", "method": {"name": "HSE06, without phonons or spin–orbit coupling, but for the values that name the coupling", "program": "dft"}, "notes": ["Coordinates of k are in the reciprocal axes of the conventional cell."], "values": {"band_gap_eV": 5.88, "gap_type": "indirect", "valence_top_at": "zone-boundary point k = (0, 0.5, 0)", "conduction_bottom_at": "Γ", "least_direct_gap_eV": 5.92, "least_direct_gap_at": "Γ", "band_gap_with_spin_orbit_eV": 5.88}, "structure": {"cell": {"a": 6.073, "b": 5.366, "c": 4.938}, "sites": [["Li", "4b", 0.2485, 0.1672, 0], ["Zn", "2a", 0, 0.3391, 0.4978], ["Si", "2a", 0, 0.6723, 0.9934], ["O", "2a", 0, 0.3826, 0.0996], ["O", "2a", 0, 0.6738, 0.6625], ["O", "4b", 0.22, 0.8187, 0.1031]], "relaxed_in": "r²SCAN", "starting_structure": "a calculated one from the Materials Cloud three-dimensional crystals database, as copied in the data set Massive Atomic Diversity"}, "ground_state": {"method": "r²SCAN", "program": "dft", "energy_above_hull_meV_per_atom": 0, "band_gap_eV": 4.63, "magnetic_order": "none"}, "notes_on_the_results": {"notes": ["Spin–orbit coupling doesn't change the gap in r²SCAN on this structure, and so is taken not to change HSE06's."], "on_the_method": {"known_error": "In our tests on crystals other than halides to which it gave 4 to 6 eV, HSE06 missed 14 measured band gaps by 0.4 eV on average, nearly always too narrow, and 28 edges of absorption by as much, either way."}}, "run_times": {"this_property": ["HSE06 single point with band energies (16 atoms, 36 k-points, bands at 7 k-points): 16 s on 16 vCPUs (AMD EPYC).", "r²SCAN+SOC single point with band energies (16 atoms, 72 k-points, with a search for the band edges over many further k-points): 24 s on 16 vCPUs (AMD EPYC).", "Together these used 11 vCPU-minutes.", "Of these, the runs added for a study of the band edges with spin–orbit coupling (methods run: r²SCAN+SOC) used 6.4 vCPU-minutes.", "A calculation may also rest on runs that weren't added for it."]}}